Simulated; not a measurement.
{"defect": "one of the stack's own Si–Si bonds", "passivant": "S", "place": "0.1 Å into the amorphous Si₄O₅N₂ from interface 2, Si(001) under Si₄O₅N₂", "stack": "Si₄O₅N₂ on Si(001)", "series": ["the passivants of one bond (at Si6–Si156, one of the stack's own Si–Si bonds) in a stack of Si₄O₅N₂ on Si(001), by the passivant"], "model": "The clean cell has 236 atoms and is 11.5 × 11.5 Å in the plane. It repeats 18 Å of Si and 11 Å of amorphous Si₄O₅N₂, with no vacuum. In the plane the Si has r²SCAN's lattice constant (a = 5.444 Å). The film is one small, fully bonded network of about 2.4 g/cm³, which stands in for the glass. The channel's atoms with one, two and three bonds to O or N number 4, 4 and 1 at interface 1, and 4, 5 and 3 at interface 2. The cell is one of 48 networks that were annealed by switching bonds under a model of springs, with six H atoms on chosen sorts of site. The learned potential PET-MAD relaxed the lowest, and r²SCAN chose among eight for a low energy, a clean gap, a small field in the channel and a usual density. The cell was aged until 47 anneals and pushes with PET-MAD proposed nothing that r²SCAN put 0.01 eV lower. r²SCAN then relaxed its atoms and its period. A real interface has many local structures, and this is only one.", "method": "Plane-wave PAW DFT in our DFT code, with waves that fade out about a cutoff of 510 eV and end at 561, the one k-point (¼, ¼, ¼) and 0.01 eV of Gaussian smearing. The meta-GGA r²SCAN and the screened hybrid HSE06 each relaxed all the atoms, at a fixed lattice. The learned potential PET-MAD, which knows no charge, relaxed 44 starts of the bare defect and 86 with the passivant, and proposed their forms. Rough neutral single points, and then the relaxed states' orbitals, suggested which charges could be stable with the Fermi level between about -1.6 and 2.7 eV on HSE06's scale below. No charge past ±4 was tried, nor past ±2 in a cell that differs from the clean one only by an O atom or an added H. r²SCAN relaxed the likeliest forms, and any that were built by rule, with the charge +2, +1, 0, −1 or −2 when bare and +2, +1, 0, −1 or −2 with the passivant. In each charge that the bare defect or the passivated one held, it also relaxed any new form among the lowest two that another learned potential found from those forms and 32 or more distortions. For the bare and the passivated defect that search had two rounds, whose starts and forms are counted together, repeats included. The second had more and other distortions, and handed up to twice as many forms to r²SCAN. HSE06 relaxed the lowest of them, and further starts. Each charge's lowest state was then solved again with a free spin and a search for lower electronic states. A charge counts only if it stays at the defect, and its periodic images are removed by this study's own solution of Komsa and Pasquarello's model for layered dielectrics. The single points are only of the charges that HSE06 holds. So small a cell can't show a shallow level. A layer's band edges are calculated apart, in the same functional on a k-mesh, and lined up by the potential at its inner atoms. They are the bulk material's, and lack a thin layer's confinement, though a monolayer's are those of the lone sheet. A crystal's have r²SCAN's shift from spin–orbit coupling, which nothing else has, and a glass's lie in the tails of its bands. No energy has vibrations or temperature.", "known_errors": "Against 10 measured activation energies of H₂'s reaction with dangling bonds and of the H's loss, with zero-point terms, HSE06 was 0.35 eV off on average (16% of their size). That missed our marks, but beat predicting no change between like cases. The others' mean misses were: HISS 0.36 eV (17%), r²SCAN 0.39 eV (18%). At the Si and Ge of a channel, its barriers counted from H₂ in the gas were on average 0.33 eV too low (21%), and its energies to free an H atom 0.48 eV too high (18%). Some of the measured barriers count from H₂ dissolved in the oxide, which could move that first error by 0.1 eV (6%) either way. Those are all in Si, SiGe, SiC or SiO₂, and no other material's, passivant's or step's energy was checked. r²SCAN's anharmonic X–H stretches were on average 2.6% from 12 measured ones, some of them on free surfaces. That failed our check, as it did no better between like cases than predicting no change. Against 10 measured levels of dangling bonds at Si and SiC under SiO₂, HSE06 was 0.58 eV off on average (28% of the gap). That failed our check, as it did no better between like cases than predicting no change. On Si its +1/0 levels were on average 0.31 eV too low (28%), and its 0/−1 levels 0.13 eV too high (12%). On SiC those of a C adatom over a second-layer C, which may not be the measured centre, were 2.01 eV too high (62%). Against 46 measured levels of main-group defects in bulk crystals, placed in the middle of such stacks' channels, HSE06 gave a value for 43, and was 0.13 eV off on average (7% of the gap). That missed our marks, but beat predicting no change between like cases. Against 24 measured levels of transition metals placed likewise, HSE06 was 0.18 eV off on average (13% of the gap). That passed our check. Against 9 measured levels in insulators, which are less surely assigned, HSE06 gave a value for 7, and was 0.54 eV off on average (8% of the insulator's calculated gap), mostly too low. That missed our marks, but beat predicting no change between like cases. Against 36 measured valence offsets at insulators, HSE06 was 0.73 eV off on average (36% of their size), mostly too low. That missed our marks, but beat predicting no change between like cases. HSE06's isotropic hyperfine couplings were a median of 22% from 9 measured ones. That missed our marks, but beat predicting no change between like cases. A 4×4 k-mesh moved r²SCAN's formation energies of seven defects by up to 0.03 eV (about 1%) in a stack on Si that is 12 Å wide, and a Si vacancy's by 0.18 eV (about 5%) in one of 11 Å. The search for forms had one round unless the method says two, and it can miss a lower one, above all in a glass. After one round, a harder search put some charge over 0.1 eV lower in r²SCAN in 18 of 70 random defects, by 0.55 eV on average (19% of those formation energies) and up to 1.3. After two, a third round did so in 8 of 50 others, by 0.47 eV on average (23% of those formation energies) and up to 1.0. A state with fewer than two unpaired electrons had our DFT code's light search for lower electronic states, and its standard one lowered none of 180 such states. In 139 defects, VASP's r²SCAN levels on the same structures differed by 0.02 eV on average (0.8% of the first layer's HSE06 gap). In 73 cases drawn at random, a wider search from another seed found a passivated form over 0.1 eV lower in r²SCAN for 21, by up to 3.44 eV (74% of its binding energy). In 69 cases, VASP's r²SCAN binding energy on the same structures differed by 0.03 eV on average (0.5%).", "notes": ["In HSE06's charge 0 the passivant has left the defect's own atoms, and bonds to Si9 and Si18.", "In HSE06's charge −1 the passivant has left the defect's own atoms, and bonds to Si9 and Si18.", "In HSE06's charge −2 the passivant has left the defect's own atoms, and bonds to Si18.", "Bare: In r²SCAN charge 0 lies 0.10 eV lower, by its relaxation alone, once the clean stack itself has rebonded, which isn't counted here.", "Bare: None of the other charges that were tried gave HSE06 a deep level in that range. This cell can't show a shallow level.", "Bare: The defect may have further levels in its own layer's wider gap, since a charge whose orbital lies in the bands of Si can't be kept on it here.", "With the passivant: In HSE06 these atoms have left their sites in the clean stack, by up to 2.0 Å: in charge 0, −1 and −2, Si6 and Si15. The energies and levels of such a charge include that rearrangement.", "With the passivant: At a level outside the gap of Si, one of the two charges would in time give its carrier to those bands. It stays at the defect here, since this thin cell's gap is wider or its own atoms hold it."], "conventions": "Edges, levels and orbitals count from each functional's own valence edge of Si, where that layer comes nearest to the bare defect. A built-in field makes that edge vary with depth, which moves any energy that changes the charge. A binding energy is what it takes to remove the passivant, and a reaction energy is negative where passivation gives energy off. A solid element has its r²SCAN structure, a dense k-mesh, and no spin unless it's Cr, Mn, Fe, Co or Ni. An energy at an edge or at mid-gap has the Fermi level there in Si, and each defect in its lowest held charge. Atoms keep their numbers in the clean stack, added ones follow those, and z runs across the layers. Each near atom is at its periodic image nearest the defect, so a bond may cross the cell's edge. An IAO charge is an atom's charge in our DFT code's intrinsic atomic orbitals.", "band_edges_eV": {"HSE06": {"Si": {"valence": 0.0, "conduction": 1.13}, "amorphous Si₄O₅N₂": {"valence": -2.21, "conduction": 3.79}}, "HISS": {"Si": {"valence": 0.0, "conduction": 1.41}, "amorphous Si₄O₅N₂": {"valence": -2.55, "conduction": 4.31}}, "TASK": {"Si": {"valence": 0.0, "conduction": 1.0}, "amorphous Si₄O₅N₂": {"valence": -2.14, "conduction": 4.48}}, "r²SCAN": {"Si": {"valence": 0.0}, "amorphous Si₄O₅N₂": {"valence": -1.81, "conduction": 3.23}}, "G₀W₀ from HSE06, in the bulk crystal, on HSE06's scale, with no like correction to the defect's levels": {"known_error": "G₀W₀'s edges aren't shown to be better than the hybrids'. It has no vertex terms or vibrations, its gap of Si is 1.41 eV, or 26% over the 1.12 measured at room temperature, and a start from r²SCAN made seven crystals' gaps 6 to 15% narrower.", "Si": {"valence": -0.55, "conduction": 0.86}}}, "binding_energy_eV": {"against a free S atom": {"with both in charge 0": {"HSE06": 3.51, "HISS": 3.52, "r²SCAN": 3.71}, "at the valence edge": {"HSE06": 3.51, "HISS": 3.52, "r²SCAN": 3.71}, "at mid-gap": {"HSE06": 3.51, "HISS": 3.52, "r²SCAN": 3.71}, "at the conduction edge": {"HSE06": 3.51, "HISS": 3.52, "r²SCAN": 3.71}}}, "effect on the gap of Si": {"bare, it is neutral across the gap; with the passivant, it is neutral across the gap": ["HSE06", "HISS", "TASK", "r²SCAN"]}, "lowest_held_charges_as_the_Fermi_level_rises_through_that_gap": {"bare": {"HSE06": ["0"], "HISS": ["0"], "TASK": ["0"], "r²SCAN": ["0"]}, "passivated": {"HSE06": ["0"], "HISS": ["0"], "TASK": ["0"], "r²SCAN": ["0"]}}, "charge_transition_levels_eV": {"bare": "No deep level was found.", "passivated": {"0/−1, which are never the lowest together in HSE06": {"HSE06": 2.13, "HISS": 2.58, "TASK": 2.07, "r²SCAN": 1.8}, "0/−2": {"HSE06": 1.57, "HISS": 1.97, "TASK": 1.49, "r²SCAN": 1.3}, "−1/−2, which are never the lowest together in HSE06": {"HSE06": 1.01, "HISS": 1.36, "TASK": 0.91, "r²SCAN": 0.8}}}, "agreement_of_the_functionals": {"spread_of_the_binding_energy_at_mid-gap": "0.20 eV, or 6% of HSE06's binding energy", "all_give_the_reaction_with_the_elements_one_sign": true}, "bare_at_mid-gap_in_HSE06": [{"charge": "0", "net_spin_moment_mu_B": 0, "atoms": [{"atom": "Si6", "bonds_angstrom": {"N142": 1.762, "Si156": 2.267, "Si15": 2.268, "Si14": 2.316}, "bond_angles_degrees": [95.4, 106.4, 109.7, 111.0, 111.0, 122.0], "iao_charge": 0.31, "iao_charge_in_the_clean_stack": 0.31}, {"atom": "Si156", "bonds_angstrom": {"O193": 1.614, "O220": 1.633, "N130": 1.757, "Si6": 2.267}, "bond_angles_degrees": [98.6, 104.7, 107.6, 110.8, 117.3, 118.1], "iao_charge": 1.38, "iao_charge_in_the_clean_stack": 1.38}], "distances_across_the_defect_angstrom": {"Si6–Si156": 2.27}, "largest_move_of_a_host_atom_angstrom": {"within 5 Å": 0.01, "beyond": 0.01}, "included_correction_for_periodic_images_eV": 0.0}], "passivated_in_HSE06": [{"charge": "0", "net_spin_moment_mu_B": 0, "atoms": [{"atom": "S237", "bonds_angstrom": {"Si9": 2.135, "Si18": 2.139}, "bond_angles_degrees": [106.9], "iao_charge": -0.44}, {"atom": "Si6", "bonds_angstrom": {"Si15": 2.275, "Si25": 2.354, "Si27": 2.354, "Si14": 2.408}, "bond_angles_degrees": [100.9, 102.0, 109.4, 109.8, 110.2, 123.6], "iao_charge": -0.08, "iao_charge_in_the_clean_stack": 0.31}, {"atom": "Si156", "bonds_angstrom": {"O193": 1.629, "O220": 1.636, "N130": 1.758, "Si15": 2.274}, "bond_angles_degrees": [100.4, 108.1, 109.0, 111.0, 113.2, 114.1], "iao_charge": 1.37, "iao_charge_in_the_clean_stack": 1.38}, {"atom": "N142", "bonds_angstrom": {"Si1": 1.736, "Si181": 1.75, "Si15": 1.775}, "bond_angles_degrees": [110.5, 122.9, 125.9], "iao_charge": -1.06, "iao_charge_in_the_clean_stack": -1.06}, {"atom": "Si9", "bonds_angstrom": {"O226": 1.618, "O219": 1.635, "S237": 2.135, "Si16": 2.404}, "bond_angles_degrees": [88.8, 99.5, 103.3, 114.3, 123.3, 128.2], "iao_charge": 1.22, "iao_charge_in_the_clean_stack": 1.1}, {"atom": "Si18", "bonds_angstrom": {"S237": 2.139, "Si7": 2.339, "Si27": 2.356, "Si21": 2.397}, "bond_angles_degrees": [91.1, 99.4, 107.9, 108.2, 122.1, 125.1], "iao_charge": 0.11, "iao_charge_in_the_clean_stack": -0.18}, {"atom": "Si15", "bonds_angstrom": {"N142": 1.775, "Si156": 2.274, "Si6": 2.275, "Si5": 2.35}, "bond_angles_degrees": [96.9, 109.4, 109.8, 110.1, 111.4, 118.5], "iao_charge": 0.26, "iao_charge_in_the_clean_stack": -0.15}, {"atom": "Si25", "bonds_angstrom": {"Si33": 2.315, "Si32": 2.34, "Si13": 2.34, "Si6": 2.354}, "bond_angles_degrees": [94.2, 105.4, 109.3, 110.2, 114.8, 123.2], "iao_charge": -0.02, "iao_charge_in_the_clean_stack": 0.01}], "distances_across_the_defect_angstrom": {"Si6–Si156": 3.72}, "new_bonds_angstrom": {"Si6–Si25": 2.35, "Si6–Si27": 2.35, "Si9–S237": 2.13, "Si15–N142": 1.77, "Si15–Si156": 2.27, "Si18–S237": 2.14}, "broken_bonds_angstrom": {"Si6–N142": 3.36, "Si6–Si156": 3.72, "Si9–Si18": 3.43, "Si15–Si25": 3.57, "Si15–Si27": 4.08}, "largest_move_of_a_host_atom_angstrom": {"within 5 Å": 1.96, "beyond": 0.49}, "included_correction_for_periodic_images_eV": 0.0, "near_atoms_angstrom": {"Si156": [-0.37, 0.8, -1.77], "Si15": [-1.95, 0.06, -0.31], "O193": [0.79, 1.59, -0.93], "S237": [1.75, -1.45, -0.04], "Si6": [-1.39, 0.65, 1.81], "O220": [0.18, -2.62], "Si7": [2.2, 1.72, -0.1], "Si18": [2.46, -0.05, 1.41], "Si27": [0.61, -0.04, 2.87], "Si5": [-2.14, -2.28, -0.45], "N142": [-3.29, 1.05, -0.93], "N130": [-1.34, 1.87, -2.77], "Si177": [-0.43, -1.89, -3.15], "Si14": [-1.45, 3.05, 1.7], "Si181": [-3.02, 1.46, -2.61], "Si9": [3.39, -2.73, -0.52], "Si25": [-3.25, -0.15, 3.01], "Si34": [0.59, 1.77, 4.32], "O226": [3.16, -2.88, -2.12], "Si153": [-0.68, 3.32, -3.4], "Si1": [-4.75, 1.33, -0.03], "Si16": [2.69, -4.21, 1.24], "Si21": [4.44, -0.31, 2.74], "Si13": [-5.07, -0.37, 1.55], "O219": [4.96, -2.26, -0.42], "Si32": [-3.23, -2.12, 4.27], "Si33": [-3.35, 1.69, 4.41]}}, {"charge": "−1", "net_spin_moment_mu_B": 1, "atoms": [{"atom": "S237", "bonds_angstrom": {"Si18": 2.161, "Si9": 2.49}, "bond_angles_degrees": [70.0], "iao_charge": -0.53}, {"atom": "Si6", "bonds_angstrom": {"Si15": 2.278, "Si27": 2.359, "Si25": 2.361, "Si14": 2.406}, "bond_angles_degrees": [99.7, 101.7, 109.2, 109.5, 113.1, 122.5], "iao_charge": -0.08, "iao_charge_in_the_clean_stack": 0.31}, {"atom": "Si156", "bonds_angstrom": {"O193": 1.623, "O220": 1.635, "N130": 1.765, "Si15": 2.268}, "bond_angles_degrees": [100.9, 109.4, 110.3, 110.3, 111.6, 113.6], "iao_charge": 1.36, "iao_charge_in_the_clean_stack": 1.38}, {"atom": "N142", "bonds_angstrom": {"Si1": 1.736, "Si181": 1.746, "Si15": 1.786}, "bond_angles_degrees": [110.6, 122.5, 126.2], "iao_charge": -1.06, "iao_charge_in_the_clean_stack": -1.06}, {"atom": "Si15", "bonds_angstrom": {"N142": 1.786, "Si156": 2.268, "Si6": 2.278, "Si5": 2.345}, "bond_angles_degrees": [96.6, 108.4, 109.9, 110.1, 111.9, 119.2], "iao_charge": 0.26, "iao_charge_in_the_clean_stack": -0.15}, {"atom": "Si25", "bonds_angstrom": {"Si33": 2.316, "Si32": 2.344, "Si13": 2.348, "Si6": 2.361}, "bond_angles_degrees": [94.0, 105.0, 109.3, 111.1, 115.4, 122.5], "iao_charge": -0.02, "iao_charge_in_the_clean_stack": 0.01}, {"atom": "Si27", "bonds_angstrom": {"Si34": 2.327, "Si6": 2.359, "Si36": 2.384, "Si18": 2.421}, "bond_angles_degrees": [91.5, 105.2, 107.3, 111.4, 116.7, 125.1], "iao_charge": -0.01, "iao_charge_in_the_clean_stack": 0.01}], "distances_across_the_defect_angstrom": {"Si6–Si156": 3.72}, "new_bonds_angstrom": {"Si6–Si25": 2.36, "Si6–Si27": 2.36, "Si9–S237": 2.49, "Si15–N142": 1.79, "Si15–Si156": 2.27, "Si18–S237": 2.16}, "broken_bonds_angstrom": {"Si6–N142": 3.38, "Si6–Si156": 3.72, "Si15–Si25": 3.55, "Si15–Si27": 4.06}, "largest_move_of_a_host_atom_angstrom": {"within 5 Å": 1.95, "beyond": 0.31}, "hirshfeld_spins": {"Si9": 0.23, "S237": 0.19, "Si18": 0.12, "Si21": 0.09}, "hyperfine_couplings_MHz": [{"atom": "Si9", "isotope": "Si-29", "isotropic": -357.9, "principal_values": [-407.4, -334.2, -332.2]}, {"atom": "Si21", "isotope": "Si-29", "isotropic": -175.1, "principal_values": [-194.9, -166.8, -163.6]}, {"atom": "Si27", "isotope": "Si-29", "isotropic": -64.7, "principal_values": [-74.9, -60.2, -59.0]}, {"atom": "S237", "isotope": "S-33", "isotropic": 21.3, "principal_values": [-0.4, 1.0, 63.3]}], "localised_orbitals": [{"eV": 0.65, "spin": "up", "filling": 1.0, "share_on_the_near_atoms": 0.6, "largest_shares": {"Si9": 0.18, "S237": 0.15, "Si18": 0.1, "Si21": 0.09}}], "included_correction_for_periodic_images_eV": 0.08}, {"charge": "−2", "net_spin_moment_mu_B": 0, "atoms": [{"atom": "S237", "bonds_angstrom": {"Si18": 2.205}, "iao_charge": -0.66}, {"atom": "Si6", "bonds_angstrom": {"Si15": 2.28, "Si27": 2.35, "Si25": 2.355, "Si14": 2.399}, "bond_angles_degrees": [98.9, 101.8, 109.3, 110.2, 115.1, 120.2], "iao_charge": -0.07, "iao_charge_in_the_clean_stack": 0.31}, {"atom": "Si156", "bonds_angstrom": {"O193": 1.62, "O220": 1.639, "N130": 1.774, "Si15": 2.265}, "bond_angles_degrees": [101.3, 109.6, 110.0, 110.7, 111.3, 113.3], "iao_charge": 1.35, "iao_charge_in_the_clean_stack": 1.38}, {"atom": "N142", "bonds_angstrom": {"Si1": 1.735, "Si181": 1.737, "Si15": 1.798}, "bond_angles_degrees": [110.8, 121.5, 126.9], "iao_charge": -1.07, "iao_charge_in_the_clean_stack": -1.06}, {"atom": "Si15", "bonds_angstrom": {"N142": 1.798, "Si156": 2.265, "Si6": 2.28, "Si5": 2.336}, "bond_angles_degrees": [96.2, 108.1, 109.3, 109.6, 112.3, 120.5], "iao_charge_in_the_clean_stack": -0.15}, {"atom": "Si25", "bonds_angstrom": {"Si33": 2.316, "Si13": 2.343, "Si32": 2.346, "Si6": 2.355}, "bond_angles_degrees": [94.0, 104.2, 108.8, 112.0, 115.6, 122.6], "iao_charge": -0.02, "iao_charge_in_the_clean_stack": 0.01}, {"atom": "Si27", "bonds_angstrom": {"Si6": 2.35, "Si34": 2.354, "Si36": 2.384, "Si18": 2.499}, "bond_angles_degrees": [89.5, 103.9, 105.0, 112.9, 115.3, 130.2], "iao_charge": -0.05, "iao_charge_in_the_clean_stack": 0.01}], "distances_across_the_defect_angstrom": {"Si6–Si156": 3.71}, "new_bonds_angstrom": {"Si6–Si25": 2.35, "Si6–Si27": 2.35, "Si15–N142": 1.8, "Si15–Si156": 2.26, "Si18–S237": 2.2}, "broken_bonds_angstrom": {"Si6–N142": 3.4, "Si6–Si156": 3.71, "Si15–Si25": 3.52, "Si15–Si27": 4.01}, "largest_move_of_a_host_atom_angstrom": {"within 5 Å": 1.93, "beyond": 0.34}, "localised_orbitals": [{"eV": 0.09, "spin": "both", "filling": 1.0, "share_on_the_near_atoms": 0.43, "largest_shares": {"S237": 0.21, "Si18": 0.03, "Si7": 0.03}}, {"eV": 0.31, "spin": "both", "filling": 1.0, "share_on_the_near_atoms": 0.58, "largest_shares": {"S237": 0.34, "Si34": 0.08, "Si27": 0.07}}, {"eV": 0.89, "spin": "both", "filling": 1.0, "share_on_the_near_atoms": 0.52, "largest_shares": {"Si27": 0.12, "Si21": 0.11, "S237": 0.11, "Si9": 0.1}}]}], "higher_forms_with_the_passivant": {"charge 0": {"r²SCAN": [{"eV_higher": 0.16, "net_spin_moment_mu_B": 0, "new_bonds_angstrom": {"Si6–Si25": 2.31, "Si6–Si27": 2.32, "Si15–N142": 1.79, "Si15–Si156": 2.28, "Si18–S237": 2.15, "Si27–S237": 2.16}, "broken_bonds_angstrom": {"Si6–N142": 3.31, "Si6–Si156": 3.81, "Si15–Si25": 3.63, "Si15–Si27": 3.9, "Si18–Si27": 3.51}}, {"eV_higher": 0.37, "net_spin_moment_mu_B": 0, "new_bonds_angstrom": {"Si18–S237": 2.14, "Si27–S237": 2.15}, "broken_bonds_angstrom": {"Si18–Si27": 3.57}}, {"eV_higher": 0.99, "net_spin_moment_mu_B": 0, "new_bonds_angstrom": {"Si7–S237": 2.07, "Si18–S237": 2.11}, "broken_bonds_angstrom": {"Si7–Si18": 3.5}}, {"eV_higher": 1.67, "net_spin_moment_mu_B": 0, "new_bonds_angstrom": {"Si13–Si15": 2.48, "Si18–S237": 2.22, "Si21–Si27": 2.41, "Si27–S237": 2.17}, "broken_bonds_angstrom": {"Si13–Si21": 3.6, "Si15–Si27": 4.09, "Si18–Si27": 3.06}}, {"eV_higher": 2.42, "net_spin_moment_mu_B": 0, "new_bonds_angstrom": {"Si6–S237": 2.11, "Si156–S237": 2.07}, "broken_bonds_angstrom": {"Si6–Si156": 3.26}}]}, "charge −2": {"r²SCAN": [{"eV_higher": 0.5, "net_spin_moment_mu_B": 0, "new_bonds_angstrom": {"Si18–S237": 2.2}}, {"eV_higher": 1.65, "net_spin_moment_mu_B": 0, "new_bonds_angstrom": {"Si15–S237": 2.13, "Si18–S237": 2.55}, "broken_bonds_angstrom": {"Si15–Si27": 3.86}}]}}, "charges_tried_and_not_held_with_the_passivant": {"r²SCAN": {"+1": "a hole lay in the stack's own filled states, wholly or in part"}}, "run_times": ["r²SCAN relaxation in our DFT code, 18 runs (236 atoms): 56 to 497 s each on 16 vCPUs (AMD EPYC, Intel Xeon).", "search of the defect's forms with the learned potential PET-MAD, 4 runs (236 to 237 atoms): 310 to 584 s each on 16 vCPUs (AMD EPYC, Intel Xeon).", "r²SCAN single point with a search for lower states in our DFT code, 4 runs (236 atoms): 93 to 449 s each on 16 vCPUs (AMD EPYC, Intel Xeon).", "r²SCAN rough single points on the proposed forms in our DFT code, 8 runs (236 to 237 atoms): 65 to 164 s each on 16 vCPUs (AMD EPYC, Intel Xeon, Intel Xeon 6975P-C).", "relaxations with a learned potential, and not DFT, 12 runs (236 to 237 atoms): 6 to 14 s each on one shared H100.", "HSE06 relaxation in our DFT code, 4 runs (236 atoms): 245 to 776 s each on 16 vCPUs (AMD EPYC, Intel Xeon).", "HSE06 single point with a search for lower states in our DFT code (236 atoms): 29 s on one H200.", "HSE06 single point with a search for lower states in our DFT code (236 atoms): 874 s on 32 vCPUs (Intel Xeon).", "HISS single point with a search for lower states in our DFT code, 2 runs (236 atoms): 44 to 48 s each on one H200.", "TASK single point with a search for lower states in our DFT code, 2 runs (236 atoms): 90 s each on 16 vCPUs (AMD EPYC).", "r²SCAN relaxation in our DFT code, 28 runs (236 to 237 atoms): 10 to 23 s each on one H100.", "r²SCAN single point with a search for lower states in our DFT code, 3 runs (237 atoms): 11 to 14 s each on one H100.", "HSE06 relaxation in our DFT code, 3 runs (237 atoms): 16 to 34 s each on one H100.", "HSE06 single point with a search for lower states in our DFT code, 3 runs (237 atoms): 31 to 34 s each on one H100.", "HISS single point with a search for lower states in our DFT code, 3 runs (237 atoms): 46 to 54 s each on one H100.", "TASK single point with a search for lower states in our DFT code, 3 runs (237 atoms): 11 to 14 s each on one H100."]}